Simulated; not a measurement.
{"material": "Cu₂Sb with Ga on 3 of 8 Sb sites", "family": "alloyed compounds of solder joints and wire bonds", "design": {"compound": "Cu2Sb", "pad_additive": "none", "pad_percent": 10, "solder_additive": "Ga", "solder_percent": 40}, "formula": "Cu16Sb5Ga3", "started_from": "a measured structure of the plain compound (Zeitschrift für Kristallographie 171, 23, 1985; Crystallography Open Database 9008317)", "space_group_of_that_start": "P4/nmm", "method": "r²SCAN, at 0 K, with the cell and atoms relaxed and without spin–orbit coupling", "check_against_measurements": {"summary": "For plain compounds the change of volume passed its check against diffraction, where differences between two missed by 1.6 percentage points (root mean square, 106 crystals), or 2.1 for those of Fe and Co (19). So did an additive's effect on it in alloys without Fe or Co, missing by 0.8 in 10 series. The heat was compared with calorimetry on 52 crystals, and on 11 additions, whose effects it missed by 3.7 kJ for each mole of atoms, against a bar of 2.5, and the energy above rivals is unchecked.", "properties": {"change of volume": {"bar": "missed, with an error in an additive's effect of 1.01 percentage points in alloys with Fe or Co, the only ones that missed, against a bar of 1 and 1.7 for predicting no change", "least_change_taken_as_resolved": "2.2 percentage points"}, "heat of reaction": {"bar": "missed, with an error in a change of 11 kJ for each mole of atoms, against a bar of 8 and 27 for predicting no change", "least_change_taken_as_resolved": "11.1 kJ/mol of atoms"}}}, "warnings": "The compound is in the lowest of the ordered structures that were tried, which isn't always the one that is known, and it may form only when hot or under pressure. Most measured compounds of Cu, Ni, Fe and Co give out more heat than is calculated, so a positive heat needn't mean that one doesn't form. The rivals are the elements and a list of binary compounds, calculated in the same way, with no solid solutions or ternary compounds. Phonons aren't tested.", "volume_change_on_forming_from_the_solid_elements_percent": -9.21, "heat_of_formation_kJ_per_mole_of_atoms": 3.12, "energy_above_its_rivals_kJ_per_mole_of_atoms": 8.83, "rivals_lowest_mixture_by_shares_of_the_atoms": {"Cu": 0.667, "Sb": 0.083, "GaSb": 0.25}, "largest_move_of_an_atom_on_relaxing_angstrom": 0.24, "largest_strain_of_the_cells_shape_percent": 2.6, "passes_the_test_of_stability": false, "test_of_stability": "On relaxing, no atom moves by over 0.6 Å and the cell's shape strains by at most 12%. The crystal also lies at most 5 kJ for each mole of atoms above its rivals, or, if the compound without additives already lies above its own rivals, at most 5 kJ more than that.", "volume_cubic_angstrom_per_atom": 15.079, "density_g_per_cm3": 8.419, "structure_before_relaxing": {"cell_angstrom": [[7.1195, -3.9029, 0.0], [7.1195, 3.9029, 0.0], [-4.2792, 0.0, 6.5284]], "symbols": ["Cu", "Cu", "Cu", "Cu", "Ga", "Ga", "Cu", "Cu", "Cu", "Cu", "Ga", "Sb", "Cu", "Cu", "Cu", "Cu", "Sb", "Sb", "Cu", "Cu", "Cu", "Cu", "Sb", "Sb"], "fractional_positions": [[0.5, -0.0, 0.0], [0.75, 0.75, 0.75], [0.365, 0.865, 0.615], [0.385, 0.385, 0.635], [0.15, 0.65, 0.4], [0.6, 0.6, 0.85], [0.0, 0.5, 0.0], [0.25, 0.25, 0.75], [0.865, 0.365, 0.615], [0.885, 0.885, 0.635], [0.65, 0.15, 0.4], [0.1, 0.1, 0.85], [0.5, -0.0, 0.5], [0.75, 0.75, 0.25], [0.365, 0.865, 0.115], [0.385, 0.385, 0.135], [0.15, 0.65, 0.9], [0.6, 0.6, 0.35], [0.0, 0.5, 0.5], [0.25, 0.25, 0.25], [0.865, 0.365, 0.115], [0.885, 0.885, 0.135], [0.65, 0.15, 0.9], [0.1, 0.1, 0.35]]}, "structure_after_relaxing": {"cell_angstrom": [[7.1818, -3.8546, 0.1408], [7.1818, 3.8546, 0.1408], [-4.1871, -0.0, 6.4543]], "symbols": ["Cu", "Cu", "Cu", "Cu", "Ga", "Ga", "Cu", "Cu", "Cu", "Cu", "Ga", "Sb", "Cu", "Cu", "Cu", "Cu", "Sb", "Sb", "Cu", "Cu", "Cu", "Cu", "Sb", "Sb"], "fractional_positions": [[0.505, -0.00265, 0.00382], [0.75132, 0.75132, 0.75609], [0.3631, 0.84809, 0.61573], [0.39925, 0.39925, 0.62773], [0.14879, 0.64545, 0.39602], [0.60396, 0.60396, 0.85341], [-0.00265, 0.505, 0.00382], [0.25096, 0.25096, 0.74861], [0.84809, 0.3631, 0.61573], [0.88508, 0.88508, 0.62083], [0.64545, 0.14879, 0.39602], [0.09752, 0.09752, 0.84512], [0.49974, 0.00391, 0.49788], [0.74985, 0.74985, 0.24792], [0.37098, 0.86057, 0.11296], [0.38404, 0.38404, 0.14332], [0.15551, 0.64935, 0.89686], [0.59669, 0.59669, 0.35588], [0.00391, 0.49974, 0.49788], [0.25066, 0.25066, 0.25261], [0.86057, 0.37098, 0.11296], [0.88584, 0.88584, 0.14729], [0.64935, 0.15551, 0.89686], [0.09699, 0.09699, 0.35467]]}, "additives_sites": "One ordered arrangement, the lowest that the learned potential PET-MAD found on relaxing candidates. It also gave the starting volume.", "unused_percentage": "Where the design's additive is \"none\", nothing is added, and the percentage beside it has no effect.", "run_times": ["search of arrangements with the learned potential PET-MAD (24 atoms): 44 s on 16 vCPUs (Intel Xeon).", "r²SCAN relaxation of the cell, 2 runs (24 atoms): 330 to 820 s each on 16 vCPUs (AMD EPYC).", "r²SCAN bands in the DFT code (24 atoms): 196 s on 16 vCPUs (AMD EPYC)."]}